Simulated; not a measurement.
{"formula": "NbRhAuZn", "space_group": "P4mm", "property": "plasma frequency and Fermi velocity", "method": {"name": "r²SCAN", "program": "The DFT code and BoltzTraP2 26.3.1", "known_error": "In our tests on 28 metals, its plasma frequencies missed the measured ones by 13% in the median and were mostly too high, most of all in the magnets Fe and FeSn, at 1.7 and 2.6 times the measured."}, "notes": ["BoltzTraP2 interpolated the bands from 312 irreducible k-points. The sums over the Fermi surface are at 300 K, without spin–orbit coupling. The plasma frequency is Drude's, unscreened. All electrons are taken to have one mean free path λ, which isn't calculated. Correlations that make electrons heavier are left out."], "values": {"plasma_frequency_eV": 5.21, "rms_fermi_velocity_1e5_m_per_s": 6.31, "resistivity_times_mean_free_path_1e-16_ohm_m2": 12.0, "lowest_plasma_frequency_eV": 4.55, "highest_plasma_frequency_eV": 5.51, "resistivity_times_mean_free_path_along_best_axis_1e-16_ohm_m2": 10.1, "resistivity_times_mean_free_path_along_worst_axis_1e-16_ohm_m2": 19.3}, "structure": {"cell": {"a": 2.912, "c": 7.298}, "sites": [["Nb", "1a", 0, 0, 0], ["Rh", "1b", 0.5, 0.5, 0.2457], ["Au", "1b", 0.5, 0.5, 0.7119], ["Zn", "1a", 0, 0, 0.4619]], "relaxed_in": "r²SCAN", "starting_structure": "a calculated one from the Alexandria database"}, "ground_state": {"method": "r²SCAN", "program": "dft", "energy_above_hull_meV_per_atom": 25, "magnetic_order": "none"}, "notes_on_the_results": {"notes": ["The plasma frequency is 5.51 eV in the ab plane and 4.55 along c, with a root mean square of 5.21. On their own k-mesh, these sums have 0.40 states per eV and atom at the Fermi level.", "The resistivity times λ is 10.1 × 10⁻¹⁶ Ω m² in the ab plane and 19.3 along c, with a harmonic mean of 12.0."]}, "run_times": {"this_property": ["r²SCAN single point with band energies, 3 runs (4 atoms, 726 k-points): from 12 s (bands at 126 k-points) to 15 s (bands at 320 k-points) on 4 vCPUs (AMD EPYC), summing to 41 s.", "BoltzTraP2, band interpolation and Boltzmann transport, 2 runs (4 atoms, 6 bands): 13 s (126 irreducible k-points) and 13 s (312 irreducible k-points) on 4 vCPUs (Intel Xeon).", "Together these used 4.5 vCPU-minutes."]}}